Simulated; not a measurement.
{"formula": "MgCo2SbO6", "space_group": "R3", "property": "relaxed structure and formation energy", "method": {"name": "r²SCAN+U (U = 2.3 eV on Co)", "program": "dft", "known_error": "On oxides and halides with a U in our tests, it missed measured formation enthalpies by 0.03 eV per atom and volumes by 1% on average. Its competing phases and elements may have used one too. Put on one zero, their energies agreed within 0.13 meV per atom in nine of ten, but about one magnetic run in fifty ended in another state."}, "notes": ["A learned potential took the relaxation's first steps, and DFT finished it. No distortion of lower symmetry was looked for, except any that an order of spins or orbitals brings, so the crystal may be unstable against one.", "The values with spin–orbit coupling rest on a further run, with no atom moved and the spins started along c. All the others leave it out.", "The hull is built from a list of measured and predicted phases of these elements, in the same method. Most of those were relaxed by a learned potential and then loosely by DFT, which in a few left the potential's cell as it was.", "The energies of the metals with a U, and of O₂, F₂ and Cl₂, each have a shift that is fitted to measured formation enthalpies.", "A label such as Co1 counts that element's sites, in the structure's order.", "The formation energy is relative to hcp Mg, Co's fitted energy, rhombohedral Sb and O₂'s fitted energy.", "Our list of phases has no other structure of this formula, so none was compared.", "In our tests on oxides, the gap in r²SCAN with a U missed measured ones by 0.5 eV on average, and was about as often too wide as too narrow.", "r²SCAN+U can choose the wrong magnetic order, or give one to a crystal that really has none."], "caution": "Some of these results are doubtful; see the notes after them.", "values": {"formation_energy_eV_per_atom": -1.784, "energy_above_hull_meV_per_atom": 33, "band_gap_eV": 2.72, "gap_is_direct": false, "least_direct_gap_eV": 2.85, "density_g_per_cm3": 5.79, "volume_Å3_per_atom": 10.32, "magnetic_order": "ferromagnetic", "kind_of_order_is_decided_in_this_method": true, "net_moment_μB_per_formula_unit": 3.0, "formation_energy_with_spin_orbit_eV_per_atom": -1.78, "band_gap_with_spin_orbit_eV": 2.72, "dimensions_of_bonding": 3, "is_polar": true, "nearest_neighbours_Å": {"Co–O": 1.94, "Sb–O": 1.98, "Mg–O": 2.03}, "neighbours": {"Mg": "6 O (3 at 2.03 and 3 at 2.18 Å) [MgO₆ octahedron, angles 74 to 103°]", "Co1": "6 O at 1.94 Å [CoO₆ octahedron, angles 85 to 97°]", "Co2": "6 O (3 at 2.02 and 3 at 2.26 Å) [CoO₆ octahedron, uneven bonds, angles 74 to 105°]", "Sb": "6 O (3 at 1.98 and 3 at 2.00 Å) [SbO₆ octahedron, angles 82 to 99°]", "O1": "2 Co at 1.94 and 2.02 Å, 1 Sb at 1.98 Å and 1 Mg at 2.18 Å", "O2": "2 Co at 1.94 and 2.26 Å, 1 Sb at 2.00 Å and 1 Mg at 2.03 Å"}, "shortest_distances_of_other_pairs_Å": {"Mg–Co": 2.78, "Co–Sb": 2.86, "Co–Co": 3.57, "Mg–Sb": 3.61}, "lowest_mixture_of_other_formulas": [{"formula": "Co3O4", "space_group": "Fd-3m", "share_of_atoms": 0.35, "formation_energy_eV_per_atom": -1.309, "structure_is_from": "the Materials Project"}, {"formula": "Mg4Sb2O9", "space_group": "P-3c1", "share_of_atoms": 0.286, "formation_energy_eV_per_atom": -2.464, "structure_is_from": "Alexandria"}, {"formula": "MgSb2O6", "space_group": "P4_2/mnm", "share_of_atoms": 0.214, "formation_energy_eV_per_atom": -2.053, "structure_is_from": "the Materials Project"}, {"formula": "Co7Sb2O12", "space_group": "C2/c", "share_of_atoms": 0.15, "formation_energy_eV_per_atom": -1.435, "structure_is_from": "the Materials Project"}], "energy_above_that_mixture_meV_per_atom": 33}, "structure": {"cell": {"a": 5.066, "c": 13.924}, "sites": [["Mg", "3a", 0, 0, 0], ["Co", "3a", 0, 0, 0.2], ["Co", "3a", 0, 0, 0.7202], ["Sb", "3a", 0, 0, 0.5146], ["O", "9b", 0.0148, 0.305, 0.1126], ["O", "9b", 0.0342, 0.6883, 0.2702]], "relaxed_in": "r²SCAN+U (U = 2.3 eV on Co)", "before_relaxation": {"source": "a calculated one from the Alexandria database", "space_group": "R3", "cell": {"a": 5.115, "c": 14.053}, "sites": [["Mg", "3a", 0, 0, 0], ["Co", "3a", 0, 0, 0.2005], ["Co", "3a", 0, 0, 0.72], ["Sb", "3a", 0, 0, 0.5144], ["O", "9b", 0.0118, 0.3025, 0.1128], ["O", "9b", 0.0354, 0.6902, 0.2707]]}}, "notes_on_the_results": {"notes": ["Through its 6 O, Mg shares a face with 1 Co, edges with 3 Co, and corners with 3 Co and 6 Sb. Through its 6 O, Co1 shares a face with 1 Mg, edges with 3 Sb, and corners with 3 Mg and 6 Co (Co–O–Co 129 to 137°). Through its 6 O, Co2 shares a face with 1 Sb, edges with 3 Mg, and corners with 6 Co (Co–O–Co 129 to 137°) and 3 Sb. Through its 6 O, Sb shares a face with 1 Co, edges with 3 Co, and corners with 6 Mg and 3 Co.", "Occupations of the d shells' natural orbitals, out of 1 for each spin, with U = 2.3 eV on Co: Co1, majority 1.00 × 2, 0.99, 0.33 × 2 and minority 0.99 × 3, 0.31 × 2; Co2, majority 1.00 × 3, 0.99 × 2 and minority 0.99 × 2, 0.12 × 2, 0.04.", "The electrons with a U may settle in several states, and this is the lowest that a search found in this cell.", "The band gap is indirect, from the zone-boundary point k = (0.5, 0, 0.5) to a point near k = (0.11, 0.33, 0.94). Both edges of the gap belong to the majority spin. The least direct gap within one spin lies at a point near k = (0.33, 0.18, 0.53). Here k is in the reciprocal axes of the conventional cell."]}, "run_times": {"relaxation_and_ground_state": ["The learned potential PET-OMat, first guess at the structure, which DFT may not use (10 atoms): 8 s on 4 vCPUs (AMD EPYC).", "r²SCAN+U single point, 15 runs: from 7 s (10 atoms, 98 k-points, light settings) to 49 s (10 atoms, 245 k-points, spin-polarised, light settings) on 4 vCPUs (AMD EPYC), summing to 5.1 min.", "r²SCAN+U single point, 12 runs (spin-polarised): from 14 s (10 atoms, 432 k-points) to 4.9 min (40 atoms, 128 k-points) on 16 vCPUs (AMD EPYC), summing to 14 min.", "r²SCAN+U search for the lowest filling of the orbitals, 3 runs (10 atoms, spin-polarised, light settings): from 12 s (3×3×3 k-mesh) to 2.4 min (25 k-points) on 4 vCPUs (AMD EPYC), summing to 4.3 min.", "r²SCAN+U relaxation (10 atoms, 98 k-points, spin-polarised, 6 steps): 12 s on 16 vCPUs (AMD EPYC).", "r²SCAN+U single point with band energies, 3 runs (10 atoms, 8×8×8 k-mesh, spin-polarised): from 14 s (bands at 30 k-points) to 16 s (bands at 60 k-points) on 16 vCPUs (AMD EPYC), summing to 46 s.", "r²SCAN+U single point with band energies (10 atoms, 4×4×4 k-mesh, bands at 18 k-points, spin-polarised): 13 s on 4 vCPUs (AMD EPYC).", "r²SCAN+U+SOC single point with band energies (10 atoms, 4×4×4 k-mesh, bands at 18 k-points): 1.9 min on 4 vCPUs (AMD EPYC).", "Together these used 4.8 vCPU-hours."]}}